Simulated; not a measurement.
{"formula": "NaAuS4O14", "space_group": "P2_1/c", "property": "spin–orbit splittings at the band edges", "method": {"name": "r²SCAN with spin–orbit coupling", "program": "dft", "known_error": "In our tests on 11 semiconductors with no atom heavier than tellurium, r²SCAN's split-off energies were typically 5% under the measured ones (in Carrier and Wei, arXiv:cond-mat/0403409), while its gaps are usually too narrow, and its spin splittings have had only one test against measurement (Sakano et al., arXiv:1205.3005)."}, "notes": ["The bands, and so the gap, were made self-consistent with spin–orbit coupling, with no atom moved.", "The crystal has an inversion, which with time reversal keeps every level twofold, so no band's spins are split.", "Coordinates of k are in the reciprocal axes of the conventional cell.", "The remaining notes are on the crystal's structure and ground state.", "In our tests on compounds of Rh, Ir, Pd, Pt or Au with oxygen or a halogen, the gap in r²SCAN was typically 30 to 50% narrower than HSE06's, which may itself be too wide."], "values": {"r²SCAN_gap_without_the_coupling_eV": 2.4, "r²SCAN_gap_with_the_coupling_eV": 2.42, "valence_top_at": "zone-boundary point k = (0.5, 0, 0)", "conduction_bottom_at": "zone-boundary point k = (0.5, 0, 0)", "valence_spin_splitting_meV": 0, "valence_spin_splitting_coefficient_α_eV_Å": 0, "conduction_spin_splitting_meV": 0, "conduction_spin_splitting_coefficient_α_eV_Å": 0}, "structure": {"cell": {"a": 5.423, "b": 12.017, "c": 9.883, "beta": 113.67}, "sites": [["Na", "2a", 0, 0, 0], ["Au", "2d", 0.5, 0, 0.5], ["S", "4e", 0.2857, 0.0357, 0.7403], ["S", "4e", 0.351, 0.2259, 0.5821], ["O", "4e", 0.0714, 0.0015, 0.7795], ["O", "4e", 0.1853, 0.1559, 0.6635], ["O", "4e", 0.1813, 0.1805, 0.0233], ["O", "4e", 0.2765, 0.538, 0.1128], ["O", "4e", 0.3229, 0.1497, 0.4529], ["O", "4e", 0.3784, 0.7387, 0.8148], ["O", "4e", 0.4493, 0.5481, 0.6482]], "relaxed_in": "r²SCAN", "starting_structure": "a measured one from the Crystallography Open Database"}, "ground_state": {"method": "r²SCAN", "program": "dft", "energy_above_hull_meV_per_atom": 0, "magnetic_order": "none"}, "notes_on_the_results": {"notes": ["Without the coupling, neither edge is a threefold level that lies clear of the other bands, so no split-off energy is given."]}, "run_times": {"this_property": ["r²SCAN+SOC single point with band energies (40 atoms, 20 k-points, with a search for the band edges over many further k-points): 49 s on 16 vCPUs (AMD EPYC)."]}}